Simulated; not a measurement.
{"formula": "Sc2Pd", "space_group": "Pnma", "property": "plasma frequency and Fermi velocity", "method": {"name": "r²SCAN", "program": "The DFT code and BoltzTraP2 26.3.1", "known_error": "In our tests on 28 metals, its plasma frequencies missed the measured ones by 13% in the median and were mostly too high, most of all in the magnets Fe and FeSn, at 1.7 and 2.6 times the measured."}, "notes": ["BoltzTraP2 interpolated the bands from 380 irreducible k-points. The sums over the Fermi surface are at 300 K, without spin–orbit coupling. The plasma frequency is Drude's, unscreened. All electrons are taken to have one mean free path λ, which isn't calculated. Correlations that make electrons heavier are left out."], "values": {"plasma_frequency_eV": 2.19, "rms_fermi_velocity_1e5_m_per_s": 1.89, "resistivity_times_mean_free_path_1e-16_ohm_m2": 20.5, "lowest_plasma_frequency_eV": 1.6, "highest_plasma_frequency_eV": 2.71, "resistivity_times_mean_free_path_along_best_axis_1e-16_ohm_m2": 14.2, "resistivity_times_mean_free_path_along_worst_axis_1e-16_ohm_m2": 35.9}, "structure": {"cell": {"a": 6.518, "b": 4.586, "c": 8.214}, "sites": [["Sc", "4c", 0.0163, 0.25, 0.1785], ["Sc", "4c", 0.1492, 0.25, 0.5791], ["Pd", "4c", 0.2383, 0.25, 0.9048]], "relaxed_in": "r²SCAN", "starting_structure": "a calculated one from the Open Quantum Materials Database"}, "ground_state": {"method": "r²SCAN", "program": "dft", "energy_above_hull_meV_per_atom": 16, "magnetic_order": "none"}, "notes_on_the_results": {"notes": ["The plasma frequency is 2.71 eV along b, 2.13 along c and 1.60 along a, with a root mean square of 2.19. On their own k-mesh, these sums have 1.06 states per eV and atom at the Fermi level.", "The resistivity times λ is 14.2 × 10⁻¹⁶ Ω m² along b, 20.8 along c and 35.9 along a, with a harmonic mean of 20.5.", "The remaining notes are on the crystal's structure and ground state.", "The crystal lies 16 meV per atom above another structure of this formula, one from the Materials Project in space group Fd-3m."]}, "run_times": {"this_property": ["r²SCAN single point with band energies, 5 runs (12 atoms, 200 k-points): from 7 s (bands at 60 k-points) to 19 s (bands at 320 k-points) on 16 vCPUs (AMD EPYC), summing to 68 s.", "BoltzTraP2, band interpolation and Boltzmann transport, 3 runs (12 atoms, 10 bands): from 4 s (60 irreducible k-points) to 5 s (380 irreducible k-points) on 4 vCPUs (AMD EPYC), summing to 13 s.", "Together these used 19 vCPU-minutes."]}}